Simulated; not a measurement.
{"material": "amorphous Sb₃₄As₂₂Se₄₄", "family": "infrared chalcogenide glasses", "design": {"base": "Se", "second": "Sb", "second_percent": 34, "third": "As", "third_percent": 22, "fourth": null, "fourth_percent": 0}, "nominal_atomic_percent": {"As": 22.0, "Sb": 34.0, "Se": 44.0}, "method": "A learned potential (a NEP) cooled 6 melts of about 100 atoms (starting temperature 1200 K) at 0.7 K/ps, under 0.3 GPa, and another, PET-MAD, annealed them. r²SCAN+rVV10 then relaxed each glass's atoms and volume at 0 K. The melts were cooled under a load, which was chosen to bring six trial glasses near their measured densities. So fast a quench leaves more disorder than a real glass has, and the composition may really crystallise or unmix. VASP then calculated the cells in r²SCAN+rVV10 at one k-point, without spin. A cell counts as relaxed if no force is over 0.15 eV/Å. A learned potential proposes how the ions follow a strain or a field, and directions in which it slides are pinned. That can leave one cell's modulus a fifth too high. The moduli are Voigt's averages, an upper bound. Neighbours are counted within 0.4 Å of the sum of their covalent radii but not across four-membered rings, and their means are over the atoms. The mean bond length averages each kind of bond's median. The formation energy is from the elements' crystals and molecules, whose runs had their own cutoff and k-meshes, with no correction. The electrons' responses are plain r²SCAN's. The spectrum is of independent electrons on a finer mesh, with the empty bands raised by HSE06's shift. Tauc's line is fitted where α is 100,000 to 400,000 per cm. The index is at 1550 nm, from that spectrum alone. The index leaves out the defects' absorption, below the Tauc gap or under 0.25 eV in r²SCAN. A nearly gapless cell's index can be a fifth from the others'.", "check_against_measurements": {"summary": "Against measurements on chalcogenide films and glasses, this method's mean error, and its root-mean-square error in a change, were: density 3% low and 4% (32 cases, and 1 with no value); Young's modulus 14% low and 20% (32 cases); index 7% high and 11% (18 cases); dielectric constant κ 4% high and 24% (8 cases, and 2 with no value); Tauc gap 22% low and 29% (27 cases). Over amorphous materials of all sorts, they were 1% high and 2% for 50 bond lengths, and 1% high and 13% for 53 coordination numbers. Between like materials the Tauc gap did no better than predicting no change. There were too few cases to judge dielectric constant κ. No formation energy or thermal conductivity was compared.", "properties": {"density": {"bar": "met", "least_change_taken_as_resolved": "10%"}, "Young's modulus": {"bar": "missed, with an error in a change of 20%, against a bar of 13% and 44% for predicting no change", "least_change_taken_as_resolved": "22%"}, "refractive index": {"bar": "missed, with an error in a change of 11%, against a bar of 3.5% and 22% for predicting no change", "least_change_taken_as_resolved": "13%"}, "mean bond length": {"bar": "missed, with an error in a change of 2.7% among films, against a bar of 2% and 22% for predicting no change", "least_change_taken_as_resolved": "4%"}, "mean coordination number": {"bar": "missed, with an error in a change of 13% (15% among films), against a bar of 10% and 69% for predicting no change", "least_change_taken_as_resolved": "17%"}}, "failed": {"Tauc gap, between like materials": "an error in a change of 29%, against a bar of 9% and 24% for predicting no change"}}, "remarks": ["Tauc's line is fitted to the cells' mean r²SCAN spectrum of independent electrons, raised by that much, where α is 100,000 to 400,000 cm⁻¹."], "density_g_per_cm3": {"mean": 5.158, "standard_error": 0.021, "cells": 6}, "youngs_modulus_gpa": {"mean": 20.595, "standard_error": 1.083, "cells": 6}, "refractive_index": {"mean": 3.616, "standard_error": 0.031, "cells": 4}, "static_dielectric_constant": {"mean": 20.931, "standard_error": 0.434, "cells": 2}, "tauc_gap_ev": {"mean": 1.039, "standard_error": 0.01, "cells": 4}, "mean_coordination": {"mean": 2.653, "standard_error": 0.02, "cells": 6}, "mean_bond_length_angstrom": {"mean": 2.618, "standard_error": 0.003, "cells": 6}, "formation_energy_ev_per_atom": {"mean": -0.078, "standard_error": 0.003, "cells": 6}, "reuss_lower_bound_on_youngs_modulus_gpa": 18.718, "neighbours": {"As": {"As": {"number": 1.606, "median_distance_angstrom": 2.486}, "Sb": {"number": 0.932, "median_distance_angstrom": 2.717}, "Se": {"number": 0.538, "median_distance_angstrom": 2.421}}, "Sb": {"As": {"number": 0.603, "median_distance_angstrom": 2.717}, "Sb": {"number": 0.206, "median_distance_angstrom": 2.945}, "Se": {"number": 2.328, "median_distance_angstrom": 2.637}}, "Se": {"As": {"number": 0.269, "median_distance_angstrom": 2.421}, "Sb": {"number": 1.799, "median_distance_angstrom": 2.637}}}, "spectrum": {"note": "Near and below the gap it includes the defect states that so fast a quench leaves.", "photon_energy_ev": [0.5, 1.0, 1.5, 2.0, 2.5, 3.0, 3.5, 4.0], "epsilon_2": [0.002, 1.897, 3.733, 7.887, 11.624, 14.064, 14.469, 13.681]}, "notes_on_the_results": {"remarks": ["Cell 1 gave no response to a field. Its Born charges missed their sum rule by over 0.1 e an atom, as a stalled run's can, and it is left out.", "Cell 4 gave no response to a field. The electrons didn't reach self-consistency.", "HSE06's highest filled and lowest empty levels at Γ, which may be a defect's, lie 1.20, 0.93, 0.84, 0.92 eV apart in the cells. It puts the six levels on each side of the gap 0.34 eV further apart, on average, than r²SCAN does.", "The cells' own indices are 3.585, 3.551, 3.692, 3.635, and those cells' mean density is 5.129 g/cm³."]}, "run_times": ["melt and quench on a learned NEP in LAMMPS, and an anneal on PET-MAD-S 1.6, 6 runs (100 atoms): 1,034 to 1,379 s each on 4 vCPUs (AMD EPYC).", "r²SCAN+rVV10 relaxation in VASP, 6 runs (100 atoms): 827 to 1,968 s each on 16 vCPUs (AMD EPYC).", "r²SCAN response to a field in VASP, 3 runs (100 atoms): 1,358 to 3,159 s each on 16 vCPUs (AMD EPYC, Intel Xeon).", "r²SCAN+rVV10 elastic constants in VASP, 6 runs (100 atoms): 671 to 1,204 s each on 16 vCPUs (AMD EPYC).", "HSE06 levels in VASP, 4 runs (100 atoms): 202 to 236 s each on 16 vCPUs (AMD EPYC).", "r²SCAN optical spectrum in VASP, 4 runs (100 atoms): 449 to 767 s each on 16 vCPUs (AMD EPYC).", "r²SCAN+rVV10 force constants in VASP, 2 runs (100 atoms): 473 to 600 s each on 16 vCPUs (AMD EPYC).", "r²SCAN response to a field in VASP, with no result: 5,511 s on 16 vCPUs (AMD EPYC)."]}